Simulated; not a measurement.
{"formula": "Mg2ZrRh2", "space_group": "Cmmm", "property": "plasma frequency and Fermi velocity", "method": {"name": "r²SCAN", "program": "The DFT code and BoltzTraP2 26.3.1", "known_error": "In our tests on 28 metals, its plasma frequencies missed the measured ones by 13% in the median and were mostly too high, most of all in the magnets Fe and FeSn, at 1.7 and 2.6 times the measured."}, "notes": ["BoltzTraP2 interpolated the bands from 2530 irreducible k-points. The sums over the Fermi surface are at 300 K, without spin–orbit coupling. The plasma frequency is Drude's, unscreened. All electrons are taken to have one mean free path λ, which isn't calculated. Correlations that make electrons heavier are left out."], "values": {"plasma_frequency_eV": 3.7, "rms_fermi_velocity_1e5_m_per_s": 4.88, "resistivity_times_mean_free_path_1e-16_ohm_m2": 19.2, "lowest_plasma_frequency_eV": 2.73, "highest_plasma_frequency_eV": 4.67, "resistivity_times_mean_free_path_along_best_axis_1e-16_ohm_m2": 12.4, "resistivity_times_mean_free_path_along_worst_axis_1e-16_ohm_m2": 33.4}, "structure": {"cell": {"a": 3.202, "b": 18.403, "c": 3.166}, "sites": [["Mg", "4i", 0, 0.1735, 0], ["Zr", "2a", 0, 0, 0], ["Rh", "4j", 0, 0.4134, 0.5]], "relaxed_in": "r²SCAN", "starting_structure": "a calculated one from the Alexandria database"}, "ground_state": {"method": "r²SCAN", "program": "dft", "energy_above_hull_meV_per_atom": 92, "magnetic_order": "none"}, "notes_on_the_results": {"notes": ["The plasma frequency is 4.67 eV along b, 3.42 along a and 2.73 along c, with a root mean square of 3.70. On their own k-mesh, these sums have 0.41 states per eV and atom at the Fermi level.", "The resistivity times λ is 12.4 × 10⁻¹⁶ Ω m² along b, 22.1 along a and 33.4 along c, with a harmonic mean of 19.2."]}, "run_times": {"this_property": ["r²SCAN single point with band energies, 5 runs (5 atoms, 528 k-points): from 9 s (bands at 152 k-points) to 20 s (bands at 320 k-points) on 4 vCPUs, summing to 63 s.", "r²SCAN single point with band energies, 3 runs (5 atoms, 528 k-points): from 7 s (bands at 981 k-points) to 11 s (bands at 1,265 k-points) on 16 vCPUs (AMD EPYC), summing to 28 s.", "BoltzTraP2, band interpolation and Boltzmann transport, 4 runs (5 atoms, 4 bands): from 5 s (152 irreducible k-points) to 37 s (2,530 irreducible k-points) on 4 vCPUs, summing to 60 s.", "Together these used 16 vCPU-minutes."]}}